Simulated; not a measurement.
{"formula": "Y2Sc2C", "space_group": "P-3m1", "property": "orbital make-up of the electronic states", "method": {"name": "r²SCAN, with Löwdin's projections of the states", "program": "our DFT code", "known_error": "In our tests on 61 crystals, our DFT code and VASP agreed within 0.05 eV on a centre and 1 point on a share nine times in ten, but another choice of orbitals often changes a share by 10 to 60% of itself, and typically moves a centre by 0.1 eV, or by 0.3 for an early metal's d and 0.7 for a metal's p."}, "notes": ["Our DFT code projects the states on free atoms' orbitals, made orthogonal by Löwdin's method, and our own script averages over energy, so counts and shares are approximate.", "A shell's centre is the mean energy of the middle 80% of its filled states, over all its element's atoms, and its marks are the means around their 10% and 90% points. Its count includes its share of the bonds, so a formally empty shell has one too.", "Energies are from the Fermi level, and states are counted down to −17 eV. A shell may have gaps between its marks, so its centre is a mean and needn't be a level. Weight in a distant band can pull a mark far out, and the centre too.", "Densities of states are of both spins, and are converged to about 5%, except beside narrow peaks and in dips. Those at the Fermi level are averaged over about 0.1 eV, so beside a steep edge they take in its tail.", "The rest of the states lies in shells that aren't named, such as most elements' outer s, or in no orbital, as between the atoms. Most metals' empty p shells aren't projected on, so their neighbours' counts and shares take in part of that weight.", "The d shells of Y and Sc are wide enough to take in part of the neighbours' states, so their weight in the filled states and at the Fermi level can be too high.", "The remaining notes are on the crystal's structure and ground state.", "r²SCAN can give a metal moments that are too large, or that the real one lacks, and can choose the wrong order."], "caution": "The crystal's structure or ground state is in some doubt; see the notes after the results.", "structure": {"cell": {"a": 3.422, "c": 11.693}, "sites": [["Y", "2d", "1/3", "2/3", 0.3755], ["Sc", "2d", "1/3", "2/3", 0.8967], ["C", "1a", 0, 0, 0]], "relaxed_in": "r²SCAN", "starting_structure": "a calculated one from the Open Quantum Materials Database"}, "values": {"filled_shells": {"Y 4d": {"electrons_per_atom": 2.1, "centre_eV": -0.79, "lower_mark_eV": -1.9, "upper_mark_eV": -0.2}, "Sc 3d": {"electrons_per_atom": 1.6, "centre_eV": -1.83, "lower_mark_eV": null, "upper_mark_eV": -0.3}, "C 2p": {"electrons_per_atom": 3.5, "centre_eV": -2.25, "lower_mark_eV": -3.4, "upper_mark_eV": -1.3}}, "states_at_the_fermi_level_per_eV_per_atom": 0.54, "mean_states_per_eV_per_atom_in_ranges_from_the_fermi_level": {"−1.5 to 0 eV": 0.81, "−0.3 to 0 eV": 1.0, "0 to 0.3 eV": 0.44, "0 to 1.5 eV": 0.98}, "shares_at_the_fermi_level_percent": {"Y 4d": 55, "Sc 3d": 29, "C 2p": 3, "the rest": 13}, "states_at_the_fermi_level_per_eV_per_atom_of_its_element": {"Y 4d": 0.73, "Sc 3d": 0.39, "C 2p": 0.09}}, "ground_state": {"method": "r²SCAN", "program": "our DFT code", "energy_above_hull_meV_per_atom": 75, "magnetic_order": "antiferromagnetic", "kind_of_order_is_decided_in_this_method": false}, "notes_on_the_results": {"notes": ["Part of Sc 3d lies far down, among the s bands, which pull its lower mark down to −6.2 eV, so that isn't given as a value.", "Within 1.5 eV of the Fermi level the density of states, per eV and atom and averaged over about 0.1 eV, is highest (1.65) at +1.20 eV. Within 1.5 eV of the Fermi level it is lowest (0.38) at +0.10 eV.", "The remaining notes are on the crystal's structure and ground state.", "The magnetic order is undecided, since the lowest states are too close to rank with confidence."]}, "run_times": {"this_property": ["Our DFT code, r²SCAN single point with density of states (10 atoms, 432 k-points, 1,452-point k-mesh for the density of states, spin-polarised): 35 s on 16 vCPUs (AMD EPYC)."]}}